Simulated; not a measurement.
{"formula": "V12Sn3Si", "space_group": "Pmmm", "property": "Mössbauer parameters", "of": {"nucleus": "119Sn"}, "method": {"name": "r²SCAN", "program": "dft", "known_error": "In our tests its isomer shifts missed 27 measured ones by 0.12 mm/s on average, and its splittings were typically a quarter off, and too large for tin(II)."}, "notes": ["The parameters are for atoms at rest. Velocities are for the γ ray of 23.87 keV. The splitting has the sign of eQVzz, for the excited level's tabulated quadrupole moment Q of −132 mb (Stone, IAEA, INDC(NDS)-0833, 2021). A site's number counts its element's sites in the structure's order.", "The hyperfine field rests on the calculated magnetic order, leaves out its orbital and dipolar parts, and isn't given as a value. At Sb in Pd₂MnSb it was 15% too large (Phys. Rev. C 13, OSTI 7362589).", "The isomer shift is against CaSnO₃ or SnO₂, from the density at the nucleus by a straight line that is fitted to the measured shifts of 27 sites. How well it ranks similar crystals hasn't been tested.", "Spin–orbit coupling is left out, which can move the gradients at and beside Sn. In our tests it moved some heavy elements' by next to nothing, and Bi's in Bi₂Se₃ by over half.", "The gradients are those of the magnetic state, whose order, uneven filling of the orbitals or slight distortion can give a site a gradient or an asymmetry that the structure's symmetry forbids.", "The remaining notes are on the crystal's structure and ground state.", "r²SCAN can give a metal moments that are too large, or that the real one lacks, and can choose the wrong order."], "structure": {"cell": {"a": 4.893, "b": 4.91, "c": 9.78}, "sites": [["V", "2i", 0.2497, 0, 0], ["V", "2j", 0.2693, 0, 0.5], ["V", "2r", 0, 0.5, 0.128], ["V", "2r", 0, 0.5, 0.3826], ["V", "4v", 0.5, 0.2578, 0.2659], ["Sn", "1f", 0.5, 0.5, 0], ["Sn", "2q", 0, 0, 0.2529], ["Si", "1h", 0.5, 0.5, 0.5]], "relaxed_in": "r²SCAN", "starting_structure": "a calculated one, made by putting other elements into a structure from the Materials Project or the Crystallography Open Database and relaxing it with the learned potential PET-OMat"}, "values": {"sites": {"Sn1": {"isomer_shift_mm_per_s": 1.45, "quadrupole_splitting_mm_per_s": -0.51, "Vzz_1e21_V_per_m2": 6.03, "asymmetry": 0.26, "Vzz_axis": "along c", "contact_hyperfine_field_T": null}, "Sn2": {"isomer_shift_mm_per_s": 1.45, "quadrupole_splitting_mm_per_s": 0.05, "Vzz_1e21_V_per_m2": -0.53, "asymmetry": 0.78, "Vzz_axis": "at 54° to its shortest bond (to V)", "contact_hyperfine_field_T": null}}, "mean_isomer_shift_mm_per_s": 1.45}, "ground_state": {"method": "r²SCAN", "program": "dft", "energy_above_hull_meV_per_atom": 34, "magnetic_order": "antiferromagnetic"}, "notes_on_the_results": {"notes": ["At Sn1 the calculation gives a contact hyperfine field of zero.", "At Sn2 the calculation gives a contact hyperfine field of zero.", "By Löwdin's projections, Sn1's valence shell holds 1.34 s and 3.42 p electrons, of which the p orbital along the axis of Vzz holds 1.12 electrons, and the two across it 1.15 each on average; Sn2's valence shell holds 1.32 s and 3.41 p electrons, of which the p orbital along the axis of Vzz holds 1.14 electrons, and the two across it 1.14 each on average. These counts move charge from anions to cations, so they compare only between sites with like neighbours, and to about 0.03 electron. In our tests an imbalance of under 0.2 electron followed the gradient poorly. In a few test crystals an s electron was worth about +3.6 mm/s of shift, and a p electron −0.4."]}, "run_times": {"this_property": ["r²SCAN single point with electric field gradients, 2 runs (32 atoms, spin-polarised): 2.5 min (108 k-points) and 4.8 min (224 k-points) on 16 vCPUs (AMD EPYC).", "r²SCAN single point (32 atoms, 192 k-points, spin-polarised): 4.5 min on 16 vCPUs (AMD EPYC).", "Together these used 3.2 vCPU-hours."]}}